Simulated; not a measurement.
{"formula": "AlPO4", "space_group": "C222_1", "property": "Seebeck coefficient against doping and temperature", "of": {"carriers": "holes"}, "method": {"name": "Boltzmann equation at a constant relaxation time, on r²SCAN's bands with spin–orbit coupling", "program": "The DFT code and BoltzTraP2 26.3.1", "known_error": "In our only tests with gaps over 1 eV in r²SCAN, on three oxides and TiCoSb, whose gaps reach 2.2 eV, it fell short of all 14 measured coefficients, typically by a third."}, "notes": ["BoltzTraP2 interpolated the bands from 146 k-points that symmetry leaves distinct, and misses further points near the edges by about 1 meV.", "Each mass is that of one parabolic band with as many holes and the same conductivity or Seebeck coefficient.", "The values without an axis are for grains of all orientations side by side.", "While one sign of carrier conducts, the coefficient depends on how the relaxation time changes with energy, and not on its length. The second set of values has scattering in proportion to the density of states, which in doped crystals missed measurements by more, nearly always falling short, and sometimes had the wrong sign.", "Doping only moves the Fermi level in the static crystal's bands, which is crude at 10²¹ per cm³. Phonon drag and polarons are left out, and whether the crystal can be so doped or so heated isn't calculated.", "The remaining notes are on the crystal's structure and ground state.", "The gap in r²SCAN is typically 20 to 30% too narrow, by our tests."], "caution": "Some of these results are doubtful; see the notes after them.", "structure": {"cell": {"a": 7.096, "b": 7.111, "c": 6.996}, "sites": [["Al", "4a", 0.1974, 0, 0], ["P", "4b", 0, 0.3043, 0.25], ["O", "8c", 0.0541, 0.1828, 0.0784], ["O", "8c", 0.1662, 0.4286, 0.3067]], "relaxed_in": "r²SCAN", "starting_structure": "a calculated one from the Materials Project"}, "values": {"net_doping_per_cm3": [1e+18, 1e+19, 1e+20, 1e+21], "seebeck_coefficient_microvolt_per_K": {"300 K": [639, 442, 255, 136], "600 K": [784, 586, 390, 212], "900 K": [836, 638, 440, 246]}, "seebeck_coefficient_with_scattering_by_density_of_states_microvolt_per_K": {"300 K": [548, 351, 163, 30], "600 K": [670, 472, 278, 111], "900 K": [746, 548, 351, 168]}, "seebeck_coefficient_by_axis_microvolt_per_K": {"a": {"300 K": [632, 435, 246, 116], "600 K": [764, 565, 370, 192], "900 K": [819, 621, 423, 231]}, "b": {"300 K": [633, 436, 249, 124], "600 K": [770, 572, 376, 198], "900 K": [823, 624, 427, 234]}, "c": {"300 K": [648, 452, 267, 156], "600 K": [806, 607, 412, 231], "900 K": [852, 654, 456, 260]}}, "conductivity_over_relaxation_time_1e18_per_ohm_m_s": {"300 K": [0.0089, 0.089, 0.85, 7.0], "600 K": [0.0066, 0.066, 0.66, 6.0], "900 K": [0.0053, 0.053, 0.52, 5.0]}, "conductivity_over_relaxation_time_by_axis_1e18_per_ohm_m_s": {"a": {"300 K": [0.0085, 0.085, 0.81, 6.1], "600 K": [0.0056, 0.056, 0.55, 4.8], "900 K": [0.0041, 0.04, 0.4, 3.7]}, "b": {"300 K": [0.0079, 0.079, 0.76, 5.8], "600 K": [0.0054, 0.054, 0.53, 4.7], "900 K": [0.004, 0.04, 0.4, 3.7]}, "c": {"300 K": [0.01, 0.1, 0.99, 8.9], "600 K": [0.0089, 0.089, 0.89, 8.6], "900 K": [0.0077, 0.077, 0.77, 7.5]}}, "fermi_level_below_the_valence_band_top_eV": {"300 K": [-0.12, -0.06, 0.0, 0.09], "600 K": [-0.33, -0.21, -0.09, 0.05], "900 K": [-0.56, -0.38, -0.2, -0.01]}, "conductivity_mass_in_electron_masses": {"300 K": [3.2, 3.2, 3.3, 4.1], "600 K": [4.2, 4.2, 4.3, 4.7], "900 K": [5.4, 5.4, 5.4, 5.7]}, "seebeck_mass_in_electron_masses": {"300 K": [3.1, 3.1, 3.3, 5.3], "600 K": [4.7, 4.8, 4.8, 5.3], "900 K": [4.7, 4.7, 4.7, 4.7]}, "highest_power_factor_over_relaxation_time_1e10_W_per_m_K2_s": {"300 K": 13, "600 K": 27, "900 K": 30}, "doping_at_that_power_factor_per_cm3": {"300 K": 1e+21, "600 K": 1e+21, "900 K": 1e+21}, "seebeck_coefficient_at_that_power_factor_microvolt_per_K": {"300 K": 136, "600 K": 212, "900 K": 246}, "gap_of_these_bands_eV": 6.31}, "ground_state": {"method": "r²SCAN", "program": "dft", "energy_above_hull_meV_per_atom": 8, "magnetic_order": "none"}, "notes_on_the_results": {"notes": ["The bands have a gap of 6.31 eV, against a gap of 6.31 eV without spin–orbit coupling.", "Within 0.3 eV of their top, the valence bands have maxima at Γ (one valley), at the zone-boundary point k = (0.5, 0.5, 0.5) (2 valleys, 0.16 eV lower) and at Γ (one valley, 0.27 eV lower). Here k is in the reciprocal axes of the conventional cell. Valleys with a barrier of under 15 meV between them count as one.", "The highest power factor is sought among the dopings of 10¹⁷ to 10²¹ per cm³ that give the coefficient the carriers' own sign, and leave the Fermi level within 0.5 eV of the gap. At 300, 600 and 900 K it is still rising at one of those limits.", "The remaining notes are on the crystal's structure and ground state.", "The crystal lies 8 meV per atom above another structure of this formula, a measured one (COD 9010367) in space group P3_121."]}, "run_times": {"this_property": ["r²SCAN+SOC single point with band energies, 3 runs (12 atoms, 72 k-points): from 16 s (bands at 27 k-points) to 30 s (bands at 93 k-points) on 16 vCPUs (Intel Xeon), summing to 68 s.", "BoltzTraP2, band interpolation and Boltzmann transport (12 atoms, 14 bands, 146 irreducible k-points): 5 s on 4 vCPUs (AMD EPYC).", "BoltzTraP2, band interpolation and search for valleys (12 atoms, 14 bands, 146 irreducible k-points): 2 s on 4 vCPUs (AMD EPYC).", "Together these used 19 vCPU-minutes."]}}